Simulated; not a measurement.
{"formula": "CsTb2Ag3Te5", "space_group": "Cmcm", "property": "orbital make-up of the electronic states", "method": {"name": "r²SCAN+rVV10, with Löwdin's projections of the states", "program": "our DFT code", "known_error": "In our tests on 61 crystals, our DFT code and VASP agreed within 0.05 eV on a centre and 1 point on a share nine times in ten, but another choice of orbitals often changes a share by 10 to 60% of itself, and typically moves a centre by 0.1 eV, or by 0.3 for an early metal's d and 0.7 for a metal's p."}, "notes": ["Our DFT code projects the states on free atoms' orbitals, made orthogonal by Löwdin's method, and our own script averages over energy, so counts and shares are approximate.", "A shell's centre is the mean energy of the middle 80% of its filled states, over all its element's atoms, and its marks are the means around their 10% and 90% points. Its count includes its share of the bonds, so a formally empty shell has one too.", "Energies are from the valence-band top, and states are counted down to −12 eV, or −17 for Cs 5p, Tb 5d, Te 5s and Te 5p. A shell may have gaps between its marks, so its centre is a mean and needn't be a level. Weight in a distant band can pull a mark far out, and the centre too.", "The shares of the highest filled and the lowest empty state are means over any states that are degenerate with them. Those within 0.3 eV can differ, since a flatter band nearby can outweigh that state.", "The rest of the states lies in shells that aren't named, such as most elements' outer s, or in no orbital, as between the atoms. Most metals' empty p shells aren't projected on, so their neighbours' counts and shares take in part of that weight.", "The empty d shell of Cs isn't projected on, so the other atoms' shares take in part of that weight.", "The d shell of Tb is wide enough to take in part of the neighbours' states, so its weight in the filled states can be too high.", "These states are calculated without spin–orbit coupling, which would split Cs 5p and Te 5p.", "The remaining notes are on the crystal's structure and ground state.", "Tb is calculated as trivalent, with its 4f electrons held in the core, so their moment and levels are left out. Its PAW file is pslibrary's, regenerated with an added f projector that was set by agreement with VASP.", "r²SCAN+rVV10 puts Cu's and Ag's filled d levels too high, so such a compound's gap is typically 0.6 to 1.1 eV too narrow, and can close.", "With spin–orbit coupling a gap in r²SCAN+rVV10 is usually too narrow, so it needn't be nearer the real one than the gap without.", "The ground state's values with spin–orbit coupling are our DFT code's without it, plus the changes that VASP finds in r²SCAN, since our DFT code can't add it with our PAW files that hold 4f electrons in the core."], "caution": "The crystal's structure or ground state is in some doubt; see the notes after the results.", "structure": {"cell": {"a": 4.534, "b": 16.192, "c": 18.521}, "sites": [["Cs", "4c", 0, 0.0571, 0.25], ["Ag", "4c", 0, 0.3406, 0.25], ["Ag", "8f", 0, 0.4171, 0.5324], ["Tb", "8f", 0, 0.1921, 0.5941], ["Te", "4c", 0, 0.7436, 0.25], ["Te", "8f", 0, 0.1759, 0.0719], ["Te", "8f", 0, 0.4366, 0.1196]], "relaxed_in": "r²SCAN+rVV10", "starting_structure": "a measured one from the Crystallography Open Database"}, "values": {"filled_shells": {"Cs 5p": {"electrons_per_atom": 6.0, "centre_eV": -8.77, "lower_mark_eV": -8.9, "upper_mark_eV": -8.6}, "Ag 4d": {"electrons_per_atom": 9.9, "centre_eV": -4.37, "lower_mark_eV": -5.1, "upper_mark_eV": -2.7}, "Tb 5d": {"electrons_per_atom": 2.0, "centre_eV": null, "lower_mark_eV": null, "upper_mark_eV": -1.3}, "Te 5s": {"electrons_per_atom": 1.8, "centre_eV": -11.17, "lower_mark_eV": -11.5, "upper_mark_eV": -8.8}, "Te 5p": {"electrons_per_atom": 4.8, "centre_eV": -2.55, "lower_mark_eV": -4.9, "upper_mark_eV": -0.9}}, "shares_within_0.3_eV_of_the_valence_band_top_percent": {"Te 5p": 81, "Ag 4d": 13, "Tb 5d": 4, "the rest": 2}, "shares_within_0.3_eV_of_the_conduction_band_bottom_percent": {"Tb 5d": 69, "Te 5p": 10, "Ag 4d": 2, "Te 5s": 2, "the rest": 17}, "shares_of_the_highest_filled_state_percent": {"Te 5p": 85, "Ag 4d": 13, "Tb 5d": 1, "the rest": 2}, "shares_of_the_lowest_empty_state_percent": {"Tb 5d": 64, "Te 5p": 9, "Te 5s": 3, "Ag 4d": 3, "the rest": 22}}, "ground_state": {"method": "r²SCAN+rVV10", "program": "our DFT code", "energy_above_hull_meV_per_atom": 0, "magnetic_order_without_4f_moments": "none"}, "notes_on_the_results": {"notes": ["Part of Tb 5d lies far down, among the s bands, which pull its lower mark down to −9.2 eV, and can pull its centre too, which comes out at −3.06 eV, so neither is given as a value.", "The highest energy at which Cs 5p holds most of the states is −8.65 eV, and the next band begins 3.20 eV above that.", "The remaining notes are on the crystal's structure and ground state.", "The ground state's band edges weren't searched for again with spin–orbit coupling, so its gap with that may be too wide."]}, "run_times": {"this_property": ["Our DFT code, r²SCAN+rVV10 single point with density of states (22 atoms, 108 k-points, 507-point k-mesh for the density of states): 2.0 min on 16 vCPUs (AMD EPYC)."]}}